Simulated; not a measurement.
{"formula": "Rb2Al2O(PO4)2", "space_group": "P-1", "property": "refractive index and optical absorption", "method": {"name": "r²SCAN by independent particles, moved to HSE06's gap, without excitons, local fields, phonons or spin–orbit coupling", "program": "dft", "known_error": "In our tests on 54 crystals with direct gaps over 1.2 eV, it missed the refractive index measured below the gap by 3% on average, while Abbe numbers were about a quarter too high, and absorption near the edge was often only half the measured."}, "notes": ["The onsets share the error of HSE06's gap. In our tests on 19 crystals other than halides to which it gave over 6 eV, HSE06 missed the measured gap, mostly an edge of absorption, by 0.65 eV on average, and was usually too narrow.", "The remaining notes are on the crystal's structure and ground state.", "The gap in r²SCAN is typically 20 to 30% too narrow, by our tests."], "values": {"refractive_index_at_long_wavelengths": 1.52, "electronic_permittivity": 2.32, "refractive_index_at_589_nm": 1.53, "refractive_index_at_589_nm_by_polarisation": {"at 13° from a": 1.53, "at 25° from b": 1.53, "at 44° from c": 1.54}, "birefringence_at_long_wavelengths": 0.013, "birefringence_at_589_nm": 0.014, "abbe_number": 82, "onset_of_direct_absorption_at_1_per_μm_eV": 7.49, "onset_above_band_gap_eV": 0.78, "onset_of_direct_absorption_at_10_per_μm_eV": 8.72, "direct_absorption_at_589_nm_per_μm": 0, "efficiency_of_an_ideal_solar_cell_0.5_μm_thick_by_direct_absorption_percent": 0.0}, "structure": {"cell": {"a": 4.858, "b": 7.076, "c": 7.688, "alpha": 97.11, "beta": 107.3, "gamma": 108.62}, "sites": [["Rb", "2i", 0.2138, 0.8061, 0.6511], ["Al", "2i", 0.1642, 0.2383, 0.9721], ["P", "2i", 0.3832, 0.6564, 0.2369], ["O", "1a", 0, 0, 0], ["O", "2i", 0.0701, 0.6866, 0.2063], ["O", "2i", 0.3027, 0.4208, 0.1882], ["O", "2i", 0.3947, 0.2393, 0.5675], ["O", "2i", 0.5058, 0.7464, 0.087]], "relaxed_in": "r²SCAN", "starting_structure": "a calculated one from the Open Quantum Materials Database"}, "ground_state": {"method": "r²SCAN", "program": "dft", "energy_above_hull_meV_per_atom": 11, "magnetic_order": "none"}, "notes_on_the_results": {"notes": ["Every transition is moved up by 1.08 eV, which makes the least direct gap 6.90 eV, as in HSE06. The band gap in HSE06 is 6.71 eV, and without phonons nothing is absorbed between the two.", "The transition across r²SCAN's least direct gap, at Γ, is weak: its Kane energy 2|p|²/m is 0.12 eV, as a mean over polarisations. That is summed over the 2 transitions within about 0.03 eV of the lowest. The first transition at that point whose mean Kane energy is 1 eV or more lies 1.58 eV higher.", "Direct absorption that is under 1 per μm, but can still matter in a thick piece, begins at the least direct gap of 6.90 eV.", "Some polarisation reaches 1 per μm at 7.28 eV, and at 7.92 eV all of them do, a spread of 0.63 eV. The first polarisation lies at 25° from a and the last at 37° from b, 79° apart.", "Up to 14 eV, the mean ε₂, smoothed by 0.1 eV, has a peak of 2.4 at 11.4 eV."]}, "run_times": {"this_property": ["HSE06 single point with band energies (15 atoms, 24 k-points, bands at 5 k-points): 15 s on 16 vCPUs (Intel Xeon).", "r²SCAN single point with independent-particle optics (15 atoms, 90 k-points, 96 bands, k·p interpolation between the k-points): 38 s on 16 vCPUs (Intel Xeon).", "r²SCAN single point with independent-particle optics (15 atoms, 90 k-points, 1 k-point for the optics, 33 empty bands): 8 s on 16 vCPUs (Intel Xeon).", "Together these used 16 vCPU-minutes."]}}